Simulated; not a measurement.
{"property": "formation energy and charge levels of a defect in a 2D semiconductor or insulator", "host": "monolayer WS₂ (2H) under 4% biaxial tension", "formula": "WS2", "defect": "an interstitial of H inside the layer", "symbol": "H_i", "series": ["Interstitials in monolayer WS₂ under 4% biaxial tension, with what is put in changing", "H_i in monolayer WS₂, with the biaxial strain changing"], "method": "Plane-wave PAW DFT in our DFT code, on a free-standing monolayer that repeats only in its plane, with no symmetry and no vibrations. r²SCAN+rVV10 made 71 rough relaxations in a cell of 48 sites at one k-point, from different sites, remade bonds, random moves and net spins, and from the lowest neutral shapes among 120 relaxations in a learned potential. The search had no starts from the learned potential PET-MAD. In 3,051 other cases its starts gave a neutral form over 0.1 eV (4% of a typical gap) below the other first starts' in 1.0%, and such a form of another defect in 2.4%. That test covered only neutral states. r²SCAN+rVV10 relaxed the lowest few at each charge in the main cell of 108 sites at Γ, and HSE06, which has no dispersion here, relaxed the lowest few of those, and each charge's shape at the next. r²SCAN+rVV10 also tried HSE06's lowest. rev-vdW-DF2 relaxed only r²SCAN+rVV10's lowest, or failing that HSE06's. Each of these three functionals has its own lattice, which is strained and held. Forces were brought under 0.025 eV/Å. The charges from −2 to +2 were tried. The screened hybrid is a single point on HSE06's structure. It is r²SCAN with a share of exact exchange that follows the sheet's calculated screening, from 6% at short range to 100% at long range. Spin–orbit coupling is only in the values that name it, which are single points with any moment along the normal. Each listed charge's lowest state in the main cell was tested by our DFT code's search for lower electronic states. A charged cell is corrected to a lone defect by our own form of the dielectric-slab correction (after Komsa and others, Phys. Rev. X 4, 031044), with r²SCAN+rVV10's static polarisabilities and the far atoms' potentials.", "lab_check_and_known_error": "This kind missed its lab check for levels, sites and ionisation energies, and passed it for the type of doping. The levels were measured by tunnelling in Mo and W dichalcogenides on substrates, while these sheets are free, and are themselves uncertain by 0.1 to 0.35 eV. With spin–orbit shifts added, HSE06's one-electron levels missed 21 measured depths by 0.30 eV on average (14% of the gap, against a mark of 10%), mostly by being shallower, and ordered 87% of clearly different pairs rightly. Its charge transition levels missed 12 by 0.29 eV (15%), the screened hybrid's by 0.27 (14%), and both ordered only 55% rightly. HSE06 had the measured type of doping in 24 of 26 cases, and the site, shape or spin in 10 of 14, some of them measured on thicker crystals, and two hosts' ionisation energies missed by 3% on average. Before doubtful measurements were set aside those were 25 of 29, 10 of 15 and, for three hosts, 6%. No formation energy was checked against a measurement. In r²SCAN+rVV10, and mostly in Mo and W dichalcogenides, a cell about twice as large moved formation energies and levels by 0.02 eV on average (under 1% of the mean energy or gap), though a shallow carrier's can move by 0.2. In that functional VASP repeated 49 formation energies to 0.02 eV on average (0.7% of their mean size), and 99 levels to under 0.01 eV (0.3% of the gap). In 59 cases from across this kind, a search with three times the starts found an HSE06 state that was over 0.1 eV lower (4% of a typical gap) at 10 of 195 charges, by up to 0.85 eV, though at none in a Mo or W dichalcogenide.", "definitions": "A defect counts as named while its guests stay near their sites and no other atom leaves its own by most of a bond. Other defects of the same atoms, such as swaps, weren't searched in full. Charge transition levels are thermodynamic, between the lowest shapes and spins found at each charge, and include the weakly screened energy of charging a sheet in vacuum. Of the band gaps, only the screened hybrid's and G₀W₀'s have that energy too, so a level just beyond another method's edge (a negative depth) can be inside a free sheet's gap. The screened hybrid's depths can be a few tenths of an eV too large, as its gap is mostly wider than G₀W₀'s and lacks spin–orbit coupling. A substrate or a dielectric would narrow the gap, and make donors and acceptors shallower. A carrier spreads over the cell if its mean weight on the outer half of the atoms is over 60% of that on all. A charge that is only such a carrier isn't counted, and a method that doesn't hold a charge has no value for its levels. A defect that is positive at mid-gap acts as a donor, and one that is negative as an acceptor, while a neutral one may still be a deep trap. There two charges are given where a level lies within 0.1 eV, and a neutral defect's spread carrier counts as given up. The screening length is 2π times the in-plane polarisability. One-electron levels are Kohn–Sham eigenvalues above that method's valence band, aligned by the far atoms with no charge correction. They're among the ten bands on either side of the last filled one, less those that spread over the cell. Without spin or spin–orbit coupling each holds two electrons. HSE06's solid reservoirs have r²SCAN+rVV10's cells, which are scaled to its own minimum unless they hold layers, chains or molecules. In a limit that is rich in one of the host's elements, the monolayer sets the other's, and no further compound is considered. A method in which the monolayer is unstable against its elements has no such limits. Heights count from the bent sheet, and nearest atoms are in Å from the defect's middle, with z along the normal. Moments are Hirshfeld's. A small v is a vacancy.", "notes": ["At the charge +2, r²SCAN+rVV10 didn't hold a further hole at the defect.", "At the charge -1, r²SCAN+rVV10 didn't hold a further electron at the defect.", "At the charge -2, r²SCAN+rVV10 didn't hold a further electron at the defect."], "host_values": {"lattice_constants_Å": {"HSE06": [3.285], "r²SCAN+rVV10": [3.297], "rev-vdW-DF2": [3.3]}, "bonds_in_HSE06_Å": {"W–S": [2.43]}, "band_gap_eV": {"HSE06": 1.38, "screened hybrid": 1.91, "r²SCAN+rVV10": 1.02, "rev-vdW-DF2": 1.01, "r²SCAN+rVV10 with spin–orbit coupling": 0.99}, "valence_band_from_the_vacuum_eV": {"HSE06": -5.89, "screened hybrid": -6.17, "r²SCAN+rVV10": -5.69, "rev-vdW-DF2": -5.74, "r²SCAN+rVV10 with spin–orbit coupling": -5.67}, "static_screening_length_in_r²SCAN+rVV10_Å": 41.2, "formation_energy_eV_per_formula_unit": {"HSE06": -2.58, "r²SCAN+rVV10": -2.39, "rev-vdW-DF2": -2.34}}, "formation_energy_when_neutral_eV": {"caution": "Some of these results are doubtful; see the notes after them.", "from H₂ gas": {"HSE06": 1.58, "r²SCAN+rVV10": 1.42, "rev-vdW-DF2": 1.42}, "notes_on_the_results": {"caution": ["A carrier spreads over the cell, so this value depends on the cell's size. In r²SCAN+rVV10 it moves by +0.29 eV from Γ to the zone's boundary."]}}, "energy_released_as_the_free_neutral_atom_joins_the_sheet_eV": {"HSE06": 0.68, "r²SCAN+rVV10": 0.91, "rev-vdW-DF2": 1.01}, "charge_with_the_Fermi_level_at_mid_gap": {"HSE06": "+1", "screened hybrid": "+1", "r²SCAN+rVV10": "+1", "rev-vdW-DF2": "+1"}, "charges_stable_within_the_gap": {"HSE06": [1, 0], "screened hybrid": [1, 0]}, "charge_transition_levels": [{"transition": "(+1/0)", "caution": "Some of these results are doubtful; see the notes after them.", "from_the_vacuum_eV": {"HSE06": -5.02, "screened hybrid": -5.05, "r²SCAN+rVV10": -5.13, "rev-vdW-DF2": -5.17, "r²SCAN+rVV10 with spin–orbit coupling": -5.14}, "above_the_valence_band_eV": {"HSE06": 0.87, "screened hybrid": 1.12, "r²SCAN+rVV10": 0.56, "rev-vdW-DF2": 0.57, "r²SCAN+rVV10 with spin–orbit coupling": 0.53}, "below_the_conduction_band_eV": {"HSE06": 0.51, "screened hybrid": 0.79, "r²SCAN+rVV10": 0.46, "rev-vdW-DF2": 0.44, "r²SCAN+rVV10 with spin–orbit coupling": 0.45}, "notes_on_the_results": {"caution": ["A carrier spreads over the cell, so this is a shallow, band-like level whose depth is mostly set by the cell's size, above all in the screened hybrid. In r²SCAN+rVV10 it moves by +0.28 eV from Γ to the zone's boundary."]}}], "agreement_of_the_methods": "HSE06, r²SCAN+rVV10 and rev-vdW-DF2 agree on the sign of the formation energy from the elements, and span 0.16 eV, or 10% of the largest. HSE06, screened hybrid, r²SCAN+rVV10 and rev-vdW-DF2 agree on its charge at mid-gap. From the vacuum, the 4 functionals' (+1/0) levels span 0.15 eV, or 11% of HSE06's gap.", "states": [{"charge": 1, "method": "HSE06", "net_spin_μB": 0, "structure": "One H lies in the sheet's middle plane, in a hollow, with 3 W at 1.91 Å.", "Bader_charges_e": ["H -0.36"], "one_electron_levels_in_the_gap_eV": {"HSE06": [], "r²SCAN+rVV10 with spin–orbit coupling": []}, "charge_correction_eV": 0.72, "nearest_atoms": ["H 0.00 0.00 0.00", "W 1.66 -0.96 0.00", "W -1.66 -0.96 0.00", "W 0.00 1.92 0.00", "S 1.68 0.97 1.53", "S -1.68 0.97 1.53", "S 0.00 -1.94 1.53", "S 1.68 0.97 -1.53", "S -1.68 0.97 -1.53", "S 0.00 -1.94 -1.53"]}, {"charge": 0, "method": "HSE06", "net_spin_μB": 1, "structure": "One H lies in the sheet's middle plane, in a hollow, with 3 W at 1.92 Å.", "largest_moments_μB": ["W 0.13", "W 0.11", "W 0.06", "W 0.06", "W 0.06", "W 0.06", "W 0.06"], "Bader_charges_e": ["H -0.35"], "electrons_spread_over_the_cell": 1, "one_electron_levels_in_the_gap_eV": {"HSE06": [], "r²SCAN+rVV10 with spin–orbit coupling": []}, "nearest_atoms": ["H 0.00 0.00 0.00", "W 1.66 -0.96 0.00", "W -1.65 -0.97 0.00", "W 0.01 1.92 0.00", "S -1.67 0.97 1.52", "S -1.67 0.97 -1.52", "S 1.69 0.97 1.53", "S 0.01 -1.94 1.53", "S 1.69 0.97 -1.53", "S 0.00 -1.94 -1.53"]}], "run_times": ["r²SCAN+rVV10 single point in our DFT code (48 atoms): 14 s on 4 vCPUs (AMD EPYC).", "r²SCAN+rVV10 rough relaxations of the search, up to eight in turn, in our DFT code, 16 runs (49 atoms): 29 to 1,586 s each on 4 vCPUs (AMD EPYC 9755).", "relaxations with a learned potential, and not DFT (49 atoms): 3 s on one shared H100.", "r²SCAN+rVV10 single point in our DFT code, 4 runs (108 to 109 atoms): 60 to 210 s each on 16 vCPUs (AMD EPYC 9755, Intel Xeon, Intel Xeon 6975P-C).", "r²SCAN+rVV10 relaxation in our DFT code, 8 runs (109 atoms): 87 to 457 s each on 16 vCPUs (AMD EPYC 9755, Intel Xeon 6975P-C).", "HSE06 single point in our DFT code (108 atoms): 418 s on 16 vCPUs (AMD EPYC 9755).", "HSE06 relaxation in our DFT code, 2 runs (109 atoms): 16 to 32 s each on one H100.", "HSE06 search for a lower electronic state in our DFT code, 2 runs (109 atoms): 56 to 104 s each on one H100.", "r²SCAN+rVV10 search for a lower electronic state in our DFT code, 2 runs (109 atoms): 585 to 1,232 s each on 16 vCPUs (AMD EPYC 9755).", "screened hybrid single point in our DFT code (108 atoms): 24 s on one H100.", "screened hybrid single point with a search for a lower electronic state in our DFT code, 2 runs (109 atoms): 39 to 214 s each on one H100.", "rev-vdW-DF2 single point in our DFT code (108 atoms): 26 s on 16 vCPUs (AMD EPYC).", "rev-vdW-DF2 relaxation with a search for a lower electronic state in our DFT code, 2 runs (109 atoms): 81 to 417 s each on 16 vCPUs (AMD EPYC 9755).", "r²SCAN+rVV10 spin–orbit single point in our DFT code (108 atoms): 14 s on one H100.", "r²SCAN+rVV10 spin–orbit single point with a search for a lower electronic state in our DFT code, 2 runs (109 atoms): 20 to 48 s each on one H100."]}